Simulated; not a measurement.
{"formula": "PtS2", "space_group": "P-3m1", "property": "shifts of the vibrations at Γ with pressure", "method": {"name": "harmonic modes at Γ, from force constants by displacements in r²SCAN+rVV10, in cells with 2% less and more volume, with the shape and atoms relaxed", "program": "The DFT code, with our own scripts for the modes and their slopes", "known_error": "In our tests on 14 insulators without moments, half of 62 measured slopes, all under 10 cm⁻¹ per GPa, were met within 0.4, and nine in ten within 1.1."}, "notes": ["A Grüneisen parameter is −d ln ν/d ln V, and a slope is that times the frequency over the bulk modulus, both at zero pressure and 0 K.", "Polar modes are taken at their transverse frequencies.", "In our tests, two codes' Grüneisen parameters differed by up to 0.15 for lines above 170 cm⁻¹, and mostly by up to 0.4 for those from 90 to 150, and none under 90 was compared.", "The values leave out spin–orbit coupling."], "caution": "The crystal's structure or ground state is in some doubt; see the notes after the results.", "structure": {"cell": {"a": 3.552, "c": 5.127}, "sites": [["Pt", "1a", 0, 0, 0], ["S", "2d", "1/3", "2/3", 0.2391]], "relaxed_in": "r²SCAN+rVV10", "starting_structure": "a measured one from the Crystallography Open Database"}, "values": {"highest_mode_slope_cm-1_per_GPa": 2.7, "highest_mode_gruneisen_parameter": 0.18, "least_gruneisen_parameter_of_modes_from_50_cm-1": -0.01, "modes": [{"frequency_cm-1": 305, "symmetry": "Eg", "allowed_in": "Raman", "gruneisen_parameter": 0.28, "slope_cm-1_per_GPa": 3.6, "kinetic_energy_and_motion": "S 100%"}, {"frequency_cm-1": 310, "symmetry": "Eu", "allowed_in": "infrared", "gruneisen_parameter": -0.01, "slope_cm-1_per_GPa": -0.1, "kinetic_energy_and_motion": "S 75%, Pt 25%; stretches Pt–S"}, {"frequency_cm-1": 327, "symmetry": "A2u", "allowed_in": "infrared", "gruneisen_parameter": 0.08, "slope_cm-1_per_GPa": 1.2, "kinetic_energy_and_motion": "S 75%, Pt 25%"}, {"frequency_cm-1": 344, "symmetry": "A1g", "allowed_in": "Raman", "gruneisen_parameter": 0.18, "slope_cm-1_per_GPa": 2.7, "kinetic_energy_and_motion": "S 100%"}], "bulk_modulus_GPa": 24, "percent_change_of_axes_for_1_percent_of_volume": {"a": -0.02, "c": 1.03}}, "ground_state": {"method": "r²SCAN+rVV10", "program": "dft", "energy_above_hull_meV_per_atom": 0, "magnetic_order": "none"}, "notes_on_the_results": {"notes": ["A separate calculation of its harmonic spectrum, by frozen waves, found no imaginary mode at its own wavevectors.", "The remaining notes are on the crystal's structure and ground state.", "At its size, the gap in r²SCAN+rVV10 is typically 20 to 40% too narrow, by our tests, and can be under half the real one."]}, "run_times": {"this_property": ["r²SCAN+rVV10 relaxation in a fixed cell, 5 runs (3 atoms, 864 k-points): from 4 s to 8 s (both of those: 1 step) on 4 vCPUs (AMD EPYC), summing to 32 s.", "r²SCAN+rVV10 finite-difference Γ-point phonons with their ground state, 3 runs (3 atoms, 450 k-points): 8 to 16 s each on 16 vCPUs (AMD EPYC), summing to 36 s.", "Together these used 12 vCPU-minutes."]}}